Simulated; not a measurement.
{"formula": "WMo2Cr", "space_group": "P4mm", "property": "relaxed structure and formation energy", "method": {"name": "r²SCAN", "program": "dft", "known_error": "On magnetic metals in our tests, it missed measured formation enthalpies by 0.08 eV per atom and volumes by 2% on average. Its competing phases and elements may have used any of our builds. Put on one zero, their energies agreed within 0.13 meV per atom in nine of ten, but about one magnetic run in fifty ended in another state."}, "notes": ["A learned potential took the relaxation's first steps, and DFT finished it. No distortion of lower symmetry was looked for, except any that an order of spins or orbitals brings, so the crystal may be unstable against one.", "The values with spin–orbit coupling rest on a further run, with no atom moved and the spins started along c. All the others leave it out.", "The hull is built from a list of measured and predicted phases of these elements, in the same method. Most of those were relaxed by a learned potential and then loosely by DFT, which in a few left the potential's cell as it was.", "In our tests the cohesive energies of 22 transition metals missed by 0.4 eV per atom on average, and a compound carries its elements' errors in proportion.", "The states at the Fermi level are averaged over about 0.1 eV.", "A label such as Mo1 counts that element's sites, in the structure's order.", "The formation energy is relative to bcc W, bcc Mo and antiferromagnetic bcc Cr.", "Our list of phases has no other structure of this formula, so none was compared.", "r²SCAN puts the magnetic metals Cr, Fe and Co too low in energy beside many of their compounds, so one that has been made can seem unstable, most of all where that element is among its competing phases. In our tests, the formation energies of CoSb, Co₂P, Zr₂Co, HfCo₂, FeGe, FeSi and Cr₃Si lay about 0.1 to 0.2 eV per atom above measured ones, but those of Pt's alloys with Cr or Fe (CrPt₃, FePt, FePt₃ and Fe₃Pt) lay about as far below."], "caution": "Some of these results are doubtful; see the notes after them.", "structure": {"cell": {"a": 3.088, "c": 6.168}, "sites": [["W", "1a", 0, 0, 0], ["Mo", "1a", 0, 0, 0.483], ["Mo", "1b", 0.5, 0.5, 0.7393], ["Cr", "1b", 0.5, 0.5, 0.2406]], "relaxed_in": "r²SCAN", "before_relaxation": {"source": "a calculated one from the Alexandria database", "space_group": "P4mm", "cell": {"a": 3.104, "c": 6.207}, "sites": [["W", "1a", 0, 0, 0], ["Mo", "1a", 0, 0, 0.4816], ["Mo", "1b", 0.5, 0.5, 0.7386], ["Cr", "1b", 0.5, 0.5, 0.2403]]}}, "values": {"formation_energy_eV_per_atom": 0.115, "energy_above_hull_meV_per_atom": 119, "cohesive_energy_eV_per_atom": 5.56, "band_gap_eV": 0.0, "states_at_fermi_level_per_eV_per_atom": 0.46, "unenhanced_sommerfeld_coefficient_mJ_per_K2_per_mol_of_atoms": 1.1, "density_g_per_cm3": 12.07, "volume_Å3_per_atom": 14.71, "magnetic_order": "ferromagnetic", "kind_of_order_is_decided_in_this_method": false, "net_moment_μB_per_formula_unit": 0.18, "formation_energy_with_spin_orbit_eV_per_atom": 0.12, "band_gap_with_spin_orbit_eV": 0.0, "states_at_fermi_level_with_spin_orbit_per_eV_per_atom": 0.46, "dimensions_of_bonding": 3, "is_polar": true, "nearest_neighbours_Å": {"W–Cr": 2.64, "Mo–Cr": 2.65, "Mo–Mo": 2.7}, "neighbours": {"W": "4 Cr at 2.64 Å, 6 Mo (4 at 2.71, 1 at 2.98 and 1 at 3.19 Å) and 4 W at 3.09 Å", "Mo1": "4 Cr at 2.65 Å, 8 Mo (4 at 2.70 and 4 at 3.09 Å) and 2 W at 2.98 and 3.19 Å", "Mo2": "8 Mo (4 at 2.70 and 4 at 3.09 Å), 4 W at 2.71 Å and 2 Cr at 3.08 and 3.09 Å", "Cr": "4 W at 2.64 Å, 6 Mo (4 at 2.65, 1 at 3.08 and 1 at 3.09 Å) and 4 Cr at 3.09 Å"}, "lowest_mixture_of_other_formulas": [{"formula": "WMo", "space_group": "Pm-3m", "share_of_atoms": 0.5, "formation_energy_eV_per_atom": -0.008, "structure_is_from": "OQMD"}, {"formula": "Cr", "share_of_atoms": 0.25}, {"formula": "Mo", "share_of_atoms": 0.25}], "energy_above_that_mixture_meV_per_atom": 119}, "notes_on_the_results": {"notes": ["The magnetic order is undecided, since the lowest states are too close to rank with confidence. DFT often gives a metal weak moments that the real one lacks, so this one's may not be real."]}, "run_times": {"relaxation_and_ground_state": ["The learned potential PET-OMat, first guess at the structure, which DFT may not use (4 atoms): 8 s on 4 vCPUs (AMD EPYC).", "r²SCAN single point, 3 runs (4 atoms): from 10 s (512 k-points, light settings) to 12 s (512 k-points, spin-polarised, light settings) on 4 vCPUs (Intel Xeon), summing to 33 s.", "r²SCAN relaxation, 5 runs (4 atoms): from 14 s (648 k-points, 4 steps) to 51 s (648 k-points, spin-polarised, 6 steps) on 4 vCPUs (Intel Xeon), summing to 3.1 min.", "r²SCAN relaxation, 3 runs (4 atoms, 3,584 k-points): from 22 s (6 steps) to 53 s (spin-polarised, 6 steps) on 16 vCPUs (Intel Xeon), summing to 2.1 min.", "r²SCAN single point, 11 runs (spin-polarised, light settings): from 33 s (4 atoms, 512 k-points) to 4.2 min (8 atoms, 256 k-points) on 4 vCPUs (Intel Xeon), summing to 16 min.", "r²SCAN single point (16 atoms, 128 k-points, spin-polarised, light settings): 78 s on 16 vCPUs (Intel Xeon).", "r²SCAN single point with band energies (4 atoms, 3,584 k-points, bands at 325 k-points, spin-polarised): 22 s on 16 vCPUs (Intel Xeon).", "r²SCAN single point with density of states (4 atoms, 2,744 k-points, spin-polarised): 26 s on 16 vCPUs (Intel Xeon).", "r²SCAN+SOC single point with density of states (4 atoms, 2,744 k-points): 49 s on 16 vCPUs (Intel Xeon).", "Together these used 2.7 vCPU-hours."]}}